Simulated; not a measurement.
{"formula": "HfSb2", "space_group": "P4/nmm", "property": "Bader charges", "method": {"name": "r²SCAN, with Bader's analysis of the density", "program": "our DFT code", "known_error": "In our tests on over 100 crystals, our DFT code's and VASP's mean charges of an element differed by 0.01 e in the median, and by about 0.3 e at most, in perchlorates, where our DFT code's match a calculation with all the electrons."}, "notes": ["Sites are numbered by element in the order of the structure's list, and are given only where an element's atoms differ by 0.05 e or more.", "A Bader charge is not an oxidation state: in a salt it's usually smaller, and in an alloy it also counts how the atoms share the space.", "Our own script averages the atoms' charges, and gives any maximum of the density on a bond between two like atoms of a non-metal or metalloid to those atoms.", "Electrons between the atoms, as in an electride, count as an atom's unless the density has a maximum there.", "The values leave out spin–orbit coupling.", "The remaining notes are on the crystal's structure and ground state.", "A real form can lie above another if it is made at high pressure or temperature. DFT can also misrank two forms, as r²SCAN puts rutile above anatase, and hcp Co above bcc."], "values": {"mean_charges_e": {"Hf": 1.52, "Sb": -0.76}, "charges_of_unlike_sites_e": {"Sb1": -0.54, "Sb2": -0.97}, "mean_basin_volumes_Å3": {"Hf": 15.9, "Sb": 28.3}}, "structure": {"origin_choice": 2, "cell": {"a": 4.122, "c": 8.552}, "sites": [["Hf", "2c", 0.25, 0.25, 0.2654], ["Sb", "2a", 0.75, 0.25, 0], ["Sb", "2c", 0.25, 0.25, 0.6167]], "relaxed_in": "r²SCAN", "starting_structure": "a calculated one from the Materials Project"}, "ground_state": {"method": "r²SCAN", "program": "our DFT code", "energy_above_hull_meV_per_atom": 69, "magnetic_order": "none"}, "notes_on_the_results": {"notes": ["The remaining notes are on the crystal's structure and ground state.", "The crystal lies 69 meV per atom above another structure of this formula, a measured one (COD 1540270) in space group Pnnm."]}, "run_times": {"this_property": ["Our DFT code, r²SCAN single point with Bader charges (6 atoms, 576 k-points): 20 s on 4 vCPUs (AMD EPYC)."]}}